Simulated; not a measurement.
{"series": "Exchange of Cl in MCl2 with NH3, in the gas", "what_changes": "the central atom, M", "about": "These values are gathered from the members' own records, and the series may have further members that aren't given here. A pair of members is compared in the methods that have both. The methods disagree on it if two put it in opposite orders, each by more than any stated margin, and it's otherwise too close to tell if one is within that margin. Signs are counted likewise. A percentage is null where the mean size is within the margin. Agreement between methods doesn't show that they're right.", "quantities": [{"quantity": "the reaction's enthalpy at 298 K, in kJ/mol", "methods_and_checks": ["Single points, in Gaussian bases, on PBE0-D3(BJ) structures, with shared vibrational and spin–orbit terms. CCSD(T) is in a triple-zeta basis, with MP2's correction to quadruple zeta. A member may never have been made. The check that follows covers only the members that are marked as within it. On 30 measured exchange enthalpies (nearly all the mean, per ligand, of replacing all of a centre's halides, methyls or hydrides with HF or water), ωB97M-V is off by a mean of 5 kJ/mol (11%), and passes the marks that were set beforehand."], "members": [{"member": "CoCl2", "note": "CCSD(T) is unsure for CoCl(NH2), whose T1 diagnostic is 0.080.", "ωB97M-V": 103.5, "PBE0-D3(BJ)": 100.8, "r²SCAN-D4": 96.1, "ωB97M(2)": 99.1, "CCSD(T)": 101.4}, {"member": "NiCl2", "note": "The DFT code warned of NiCl2 in CCSD(T) (reference not lowest), so that method's value is less sure. CCSD(T) is unsure for NiCl(NH2), whose T1 diagnostic is 0.043. Its own record has more doubts.", "ωB97M-V": 83.2, "PBE0-D3(BJ)": 81.6, "r²SCAN-D4": 83.8, "ωB97M(2)": 75.7, "CCSD(T)": 78.1}, {"member": "ZnCl2", "ωB97M-V": 102.5, "PBE0-D3(BJ)": 104.2, "r²SCAN-D4": 101.6, "ωB97M(2)": 99.1, "CCSD(T)": 96.0}, {"member": "SnCl2", "ωB97M-V": 77.9, "PBE0-D3(BJ)": 81.9, "r²SCAN-D4": 79.7, "ωB97M(2)": 75.3, "CCSD(T)": 75.1}, {"member": "SeCl2", "ωB97M-V": 1.3, "PBE0-D3(BJ)": 2.2, "r²SCAN-D4": 1.2, "ωB97M(2)": -1.6, "CCSD(T)": -0.5}, {"member": "TeCl2", "ωB97M-V": 31.2, "PBE0-D3(BJ)": 33.0, "r²SCAN-D4": 32.0, "ωB97M(2)": 27.9, "CCSD(T)": 28.1}], "agreement": {"margin": 4.0, "all methods": {"on_each_member's_sign": {"agree": 5, "disagree": 0, "too_close_to_tell": 1}, "on_each_pair's_order": {"agree": 13, "disagree": 1, "too_close_to_tell": 1}}, "PBE0-D3(BJ) against ωB97M-V": {"on_each_member's_sign": {"agree": 5, "disagree": 0, "too_close_to_tell": 1}, "on_each_pair's_order": {"agree": 13, "disagree": 0, "too_close_to_tell": 2}, "mean_difference": 0.683, "mean_absolute_difference_as_percent_of_the_mean_size": 3.2, "mean_absolute_difference_in_changes_between_members_as_percent_of_their_mean_size": 6.1}, "r²SCAN-D4 against ωB97M-V": {"on_each_member's_sign": {"agree": 5, "disagree": 0, "too_close_to_tell": 1}, "on_each_pair's_order": {"agree": 14, "disagree": 0, "too_close_to_tell": 1}, "mean_difference": -0.867, "mean_absolute_difference_as_percent_of_the_mean_size": 2.9, "mean_absolute_difference_in_changes_between_members_as_percent_of_their_mean_size": 7.1}, "ωB97M(2) against ωB97M-V": {"on_each_member's_sign": {"agree": 5, "disagree": 0, "too_close_to_tell": 1}, "on_each_pair's_order": {"agree": 13, "disagree": 0, "too_close_to_tell": 2}, "mean_difference": -4.02, "mean_absolute_difference_as_percent_of_the_mean_size": 6.0, "mean_absolute_difference_in_changes_between_members_as_percent_of_their_mean_size": 4.0}, "CCSD(T) against ωB97M-V": {"on_each_member's_sign": {"agree": 5, "disagree": 0, "too_close_to_tell": 1}, "on_each_pair's_order": {"agree": 13, "disagree": 0, "too_close_to_tell": 2}, "mean_difference": -3.57, "mean_absolute_difference_as_percent_of_the_mean_size": 5.4, "mean_absolute_difference_in_changes_between_members_as_percent_of_their_mean_size": 4.5}}}, {"quantity": "the saddle point's enthalpy over the separate reactants at 298 K, in kJ/mol", "methods_and_checks": ["Single points, in Gaussian bases, on PBE0-D3(BJ) structures, with shared vibrational and spin–orbit terms. CCSD(T) is in a triple-zeta basis, with MP2's correction to quadruple zeta. A member may never have been made. The check that follows covers only the members that are marked as within it. A check on 9 measured activation energies (of β-hydride elimination from alkyls of B, Al and Ga, and of the decay of SiH4, Si2H6 and GeH4) missed its marks, as only 5 gave a saddle in PBE0. With ωB97M-V added for such saddles, 9 of the same cases give one, and ωB97M-V is off by a mean of 10 kJ/mol (6.3%), and most on Si2H6, whose saddle lies under its products. Its changes between like molecules are 83% off, and too few are clear for a verdict. Any complex of the two reactants isn't calculated here. Where a Lewis acid meets a base such as NH3 or H2O, the barrier from their complex can be higher by 100 kJ/mol or more."], "members": [{"member": "NiCl2", "note": "In enthalpy the saddle lies below the separate products, so parting those takes more than this barrier. The DFT code warned of NiCl2 in CCSD(T) (reference not lowest), so that method's value is less sure. CCSD(T) is unsure for the saddle, whose T1 diagnostic is 0.046. Its own record has more doubts.", "ωB97M-V": 71.7, "PBE0-D3(BJ)": 64.6, "r²SCAN-D4": 66.1, "ωB97M(2)": 68.6, "CCSD(T)": 67.2}, {"member": "SeCl2", "ωB97M-V": 13.2, "PBE0-D3(BJ)": -0.6, "r²SCAN-D4": -4.9, "ωB97M(2)": 12.1, "CCSD(T)": 14.0}, {"member": "TeCl2", "note": "In enthalpy the saddle lies below the separate products, so parting those takes more than this barrier.", "ωB97M-V": 19.1, "PBE0-D3(BJ)": 8.5, "r²SCAN-D4": 5.3, "ωB97M(2)": 17.4, "CCSD(T)": 17.7}], "agreement": {"margin": 4.0, "all methods": {"on_each_member's_sign": {"agree": 2, "disagree": 1}, "on_each_pair's_order": {"agree": 2, "disagree": 0, "too_close_to_tell": 1}}, "PBE0-D3(BJ) against ωB97M-V": {"on_each_member's_sign": {"agree": 2, "disagree": 0, "too_close_to_tell": 1}, "on_each_pair's_order": {"agree": 3, "disagree": 0}, "mean_difference": -10.5, "mean_absolute_difference_as_percent_of_the_mean_size": 30.3, "mean_absolute_difference_in_changes_between_members_as_percent_of_their_mean_size": 11.5}, "r²SCAN-D4 against ωB97M-V": {"on_each_member's_sign": {"agree": 2, "disagree": 1}, "on_each_pair's_order": {"agree": 3, "disagree": 0}, "mean_difference": -12.5, "mean_absolute_difference_as_percent_of_the_mean_size": 36.1, "mean_absolute_difference_in_changes_between_members_as_percent_of_their_mean_size": 21.4}, "ωB97M(2) against ωB97M-V": {"on_each_member's_sign": {"agree": 3, "disagree": 0}, "on_each_pair's_order": {"agree": 3, "disagree": 0}, "mean_difference": -1.97, "mean_absolute_difference_as_percent_of_the_mean_size": 5.7, "mean_absolute_difference_in_changes_between_members_as_percent_of_their_mean_size": 3.4}, "CCSD(T) against ωB97M-V": {"on_each_member's_sign": {"agree": 3, "disagree": 0}, "on_each_pair's_order": {"agree": 2, "disagree": 0, "too_close_to_tell": 1}, "mean_difference": -1.7, "mean_absolute_difference_as_percent_of_the_mean_size": 6.4, "mean_absolute_difference_in_changes_between_members_as_percent_of_their_mean_size": 9.1}}}]}